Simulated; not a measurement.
{"series": "Permittivity and gap: perovskite AScO₃, as a (110) film at 0% biaxial strain", "what_changes": "A", "about": "These values are gathered from the members' own records, and the series may have further members that aren't given here. A pair of members is compared in the methods that have both. The methods disagree on it if two put it in opposite orders, each by more than any stated margin, and it's otherwise too close to tell if one is within that margin. Signs are counted likewise. A percentage is null where the mean size is within the margin. Agreement between methods doesn't show that they're right.", "quantities": [{"quantity": "1000 over the static permittivity normal to the film", "methods_and_checks": ["DFT in VASP at 0 K, in small ordered cells, from structures that the learned potential PET-MAD proposed. Each functional has its own relaxations. A ferroelectric cell's permittivity is that of one frozen domain. So a dopant or strain that makes it more polar can lower it here, and yet raise it at room temperature, by bringing the Curie point nearer. No such permittivity has a check against measurements. Of the checks against measurements that bear on such cells, r²SCAN+rVV10 passed 2 and missed 1, as the members' records say."], "members": [{"member": "Gd", "r²SCAN+rVV10": 37.1, "PBEsol": 35.4, "LDA": 38.6}, {"member": "La", "r²SCAN+rVV10": 33.4, "PBEsol": 31.2, "LDA": 33.0}], "agreement": {"margin": 0.5, "all methods": {"on_each_member's_sign": {"agree": 2, "disagree": 0}, "on_each_pair's_order": {"agree": 1, "disagree": 0}}, "PBEsol against r²SCAN+rVV10": {"on_each_member's_sign": {"agree": 2, "disagree": 0}, "on_each_pair's_order": {"agree": 1, "disagree": 0}, "mean_difference": -1.95, "mean_absolute_difference_as_percent_of_the_mean_size": 5.5, "mean_absolute_difference_in_changes_between_members_as_percent_of_their_mean_size": 13.5}, "LDA against r²SCAN+rVV10": {"on_each_member's_sign": {"agree": 2, "disagree": 0}, "on_each_pair's_order": {"agree": 1, "disagree": 0}, "mean_difference": 0.55, "mean_absolute_difference_as_percent_of_the_mean_size": 2.7, "mean_absolute_difference_in_changes_between_members_as_percent_of_their_mean_size": 51.4}}}, {"quantity": "1000 over the mean static permittivity", "methods_and_checks": ["DFT in VASP at 0 K, in small ordered cells, from structures that the learned potential PET-MAD proposed. Each functional has its own relaxations. A ferroelectric cell's permittivity is that of one frozen domain. So a dopant or strain that makes it more polar can lower it here, and yet raise it at room temperature, by bringing the Curie point nearer. No such permittivity has a check against measurements. Of the checks against measurements that bear on such cells, r²SCAN+rVV10 passed 2 and missed 1, as the members' records say."], "members": [{"member": "Gd", "r²SCAN+rVV10": 39.5, "PBEsol": 37.9, "LDA": 40.8}, {"member": "La", "r²SCAN+rVV10": 33.4, "PBEsol": 31.5, "LDA": 33.3}], "agreement": {"margin": 0.5, "all methods": {"on_each_member's_sign": {"agree": 2, "disagree": 0}, "on_each_pair's_order": {"agree": 1, "disagree": 0}}, "PBEsol against r²SCAN+rVV10": {"on_each_member's_sign": {"agree": 2, "disagree": 0}, "on_each_pair's_order": {"agree": 1, "disagree": 0}, "mean_difference": -1.75, "mean_absolute_difference_as_percent_of_the_mean_size": 4.8, "mean_absolute_difference_in_changes_between_members_as_percent_of_their_mean_size": 4.9}, "LDA against r²SCAN+rVV10": {"on_each_member's_sign": {"agree": 2, "disagree": 0}, "on_each_pair's_order": {"agree": 1, "disagree": 0}, "mean_difference": 0.6, "mean_absolute_difference_as_percent_of_the_mean_size": 1.9, "mean_absolute_difference_in_changes_between_members_as_percent_of_their_mean_size": 23.0}}}, {"quantity": "the permittivity between fields of ±1 MV/cm normal to the film", "methods_and_checks": ["DFT in VASP at 0 K, in small ordered cells, from structures that the learned potential PET-MAD proposed. Each functional has its own relaxations. For such cells it has no check against measurements."], "members": [{"member": "Gd", "r²SCAN+rVV10": 26.9, "PBEsol": 28.2, "LDA": 25.9}, {"member": "La", "r²SCAN+rVV10": 29.9, "PBEsol": 32.4, "LDA": 30.3}], "agreement": {"margin": 0.9, "all methods": {"on_each_member's_sign": {"agree": 2, "disagree": 0}, "on_each_pair's_order": {"agree": 1, "disagree": 0}}, "PBEsol against r²SCAN+rVV10": {"on_each_member's_sign": {"agree": 2, "disagree": 0}, "on_each_pair's_order": {"agree": 1, "disagree": 0}, "mean_difference": 1.9, "mean_absolute_difference_as_percent_of_the_mean_size": 6.7, "mean_absolute_difference_in_changes_between_members_as_percent_of_their_mean_size": 40.0}, "LDA against r²SCAN+rVV10": {"on_each_member's_sign": {"agree": 2, "disagree": 0}, "on_each_pair's_order": {"agree": 1, "disagree": 0}, "mean_difference": -0.3, "mean_absolute_difference_as_percent_of_the_mean_size": 2.5, "mean_absolute_difference_in_changes_between_members_as_percent_of_their_mean_size": 46.7}}}, {"quantity": "the gap, in eV", "methods_and_checks": ["DFT in VASP at 0 K, in small ordered cells, from structures that the learned potential PET-MAD proposed. Each functional has its own relaxations, but for the hybrids and any G₀W₀, which are on the r²SCAN+rVV10 structures. Of the checks against measurements that bear on such cells, HSE06 passed 1 and missed none, as the members' records say."], "members": [{"member": "Gd", "r²SCAN+rVV10": 4.98, "PBEsol": 4.42, "LDA": 4.4, "HSE06": 6.25, "dielectric-dependent hybrid": 6.55}, {"member": "La", "r²SCAN+rVV10": 4.47, "PBEsol": 3.9, "LDA": 3.86, "HSE06": 5.84, "dielectric-dependent hybrid": 6.03}], "agreement": {"margin": 0.02, "all methods": {"on_each_member's_sign": {"agree": 2, "disagree": 0}, "on_each_pair's_order": {"agree": 1, "disagree": 0}}, "PBEsol against r²SCAN+rVV10": {"on_each_member's_sign": {"agree": 2, "disagree": 0}, "on_each_pair's_order": {"agree": 1, "disagree": 0}, "mean_difference": -0.565, "mean_absolute_difference_as_percent_of_the_mean_size": 12.0, "mean_absolute_difference_in_changes_between_members_as_percent_of_their_mean_size": 2.0}, "LDA against r²SCAN+rVV10": {"on_each_member's_sign": {"agree": 2, "disagree": 0}, "on_each_pair's_order": {"agree": 1, "disagree": 0}, "mean_difference": -0.595, "mean_absolute_difference_as_percent_of_the_mean_size": 12.6, "mean_absolute_difference_in_changes_between_members_as_percent_of_their_mean_size": 5.9}, "HSE06 against r²SCAN+rVV10": {"on_each_member's_sign": {"agree": 2, "disagree": 0}, "on_each_pair's_order": {"agree": 1, "disagree": 0}, "mean_difference": 1.32, "mean_absolute_difference_as_percent_of_the_mean_size": 27.9, "mean_absolute_difference_in_changes_between_members_as_percent_of_their_mean_size": 19.6}, "dielectric-dependent hybrid against r²SCAN+rVV10": {"on_each_member's_sign": {"agree": 2, "disagree": 0}, "on_each_pair's_order": {"agree": 1, "disagree": 0}, "mean_difference": 1.56, "mean_absolute_difference_as_percent_of_the_mean_size": 33.1, "mean_absolute_difference_in_changes_between_members_as_percent_of_their_mean_size": 2.0}}}]}